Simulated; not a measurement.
{"material": "amorphous SiO₂/largely crystalline HfO₂ with an oxide layer of 50% Ag and 50% Sr, at 10.9×10¹⁴ cations/cm²", "family": "thinner and thicker dipole layers between amorphous silica and largely crystalline hafnia", "design": {"dopant": "Ag", "codopant": "Sr", "share": 50, "cations": 12}, "added_cations_1e14_per_cm2": {"Ag": 5.44, "Sr": 5.44}, "method": "Learned potentials made this structure. NEP89 quenched the two films, and PET-MAD relaxed them, and then, with every mass set to 25 u, melted the middle of the stack at 5000 K, held it at 3200 K for 4.5 ps, cooled it to 1400 K in 9 ps and then to 100 K, and relaxed it. r²SCAN at 500 eV (PAW, Γ point, dipole correction) then relaxed it for up to 12 steps, towards 0.12 eV/Å. Atoms tagged 0 stayed where the potentials put them, and those tagged 2 moved as one body. The undoped stacks' and crystalline oxides' values were calculated beforehand in the DFT code, with the same PAW files. A threshold shift is the vacuum step of a blank, which is the same stack with a layer of HfO₂, less this stack's. The blank's layer has as many cations as this one. What HSE06 adds to the blank is taken from a blank with eight. No cell was tested for whether bonds still join the silica to the hafnia.", "check_against_measurements": "At this dose the method failed its check. With La, Al and Y, mean shifts from the blank were 0.37 V off, where predicting no shift gives 0.29, though the three came out in the measured order. From the stack with no layer, which wasn't the check's zero, they were 0.20 V off. The measured values were interpolated or scaled from other doses, and the other elements and quantities are unchecked at this one. No measured shift was compared for Ag. Measured with Sr alone, in other stacks: the most negative of five caps of unknown dose (Kirsch et al., Applied Physics Letters, 2008), whose shifts were 0.25 to 0.6 V in size (Sivasubramani et al., VLSI Symposium 2007).", "limits": "There is no silicon channel, gate metal or fixed charge, and the layer was put at the interface by hand. The potentials have no explicit long-range electrostatics. PET-MAD's energies favour large dipoles more than r²SCAN's do, so it probably exaggerates differences between layers. The slab's free faces can set its gap. The melt's height is fixed by an assumed volume for each oxide, which the added thickness mostly repeats.", "note": "This is one small glass. Its step scatters from glass to glass by 0.6 to 1.2 V, depending on the layer, so only the mean of many is a prediction. A state's shares are as the DFT code divides it among the atoms, and another division would give other shares.", "zero_of_the_shifts": "The blank only adds HfO₂ to HfO₂, which should shift nothing, yet its vacuum step lies 0.41 ± 0.05 V from that of the stack with no layer, for an unknown cause. So the zero of these shifts is unsure by about that much, and those from the blank were mostly more negative than the measured ones.", "threshold_shift_of_all_cells_V": {"mean": -1.502, "standard_error": 0.084, "cells": 121, "mean_from_the_stack_with_no_layer": -1.075}, "r2SCAN": {"vacuum_step_hafnia_less_silica_eV": 0.034, "slab_gap_eV": 2.675, "highest_filled_state_shares": {"O": 0.43, "Si": 0.01, "Hf": 0.01, "Ag": 0.54, "Sr": 0.01}, "lowest_empty_state_shares": {"O": 0.47, "Si": 0.03, "Hf": 0.03, "Ag": 0.41, "Sr": 0.07}, "threshold_shift_V": -1.761, "largest_force_left_eV_per_angstrom": 0.114, "dopants": {"Ag": {"effective_coordination_number": 2.61, "oxygen_bond_angstrom": 2.223, "share_of_its_oxygens_on_Si": 0.5, "share_of_its_oxygens_on_Hf": 0.5}, "Sr": {"effective_coordination_number": 4.78, "oxygen_bond_angstrom": 2.469, "share_of_its_oxygens_on_Si": 0.5, "share_of_its_oxygens_on_Hf": 0.5}}, "Si_O_Si_bridges": 43, "oxygens_on_one_Si": 10, "O_O_bonds": 0}, "structure_from_the_learned_potentials": {"cell_angstrom": [10.5, 10.5, 30.0], "elements": "O O O Si O Si Si Si Si O O O Si O O Si O O Si O Si O O Si O Si O Si O Si O O O O O Si O O Si O Si O O O O O O Si O O O O O O O Si O Si Si Si Si O Si O O O O O Si O O O O Hf O Hf Hf O O O O O O O O O Hf Hf O O O Hf O Hf O O O O Hf O Hf O O O Hf O Hf Hf O O O O Hf Hf Hf O Hf Hf O Hf O O O Hf Hf Hf O O O Hf O Hf O O O O O O O O Hf O O O Ag Ag Ag Ag Ag O O O O Sr O O Sr O Sr O Sr Sr O Ag Sr", "tags": "101001111001011111000011000010001111110101010010000100011110101101010100221221221222211121211122222122112111212212211112111122121221112121111222111111111111111111111", "positions_angstrom": [[2.182, 5.129, 10.6], [8.64, 5.703, 7.65], [2.268, 9.762, 9.202], [5.654, 4.928, 6.84], [6.681, 10.021, 8.95], [5.958, 0.942, 9.22], [10.477, 2.973, 11.22], [1.843, 6.483, 11.655], [1.328, 4.679, 9.307], [6.353, 4.644, 8.287], [8.553, 8.902, 7.532], [9.48, 1.779, 10.852], [1.719, 0.686, 8.631], [8.534, 10.339, 12.434], [7.936, 5.805, 12.693], [9.506, 0.219, 11.263], [4.597, 0.621, 10.049], [0.575, 10.384, 11.708], [2.967, 1.622, 6.062], [2.766, 3.223, 5.751], [8.082, 9.222, 9.029], [2.188, 3.916, 8.12], [7.406, 8.06, 10.039], [1.751, 0.979, 11.534], [8.873, 7.211, 5.503], [7.969, 4.474, 8.497], [9.904, 9.843, 5.491], [2.728, 4.519, 6.705], [9.765, 4.061, 12.17], [0.227, 0.651, 6.032], [0.451, 7.987, 6.873], [4.494, 1.259, 5.569], [4.887, 3.566, 11.402], [9.284, 9.884, 9.862], [8.121, 4.614, 10.115], [3.073, 8.385, 9.408], [1.695, 1.53, 9.982], [5.607, 6.674, 11.338], [8.563, 2.838, 6.109], [5.44, 9.29, 11.709], [8.208, 5.837, 6.079], [6.724, 1.985, 10.183], [2.876, 1.287, 7.656], [3.118, 0.356, 12.126], [8.455, 3.114, 7.723], [5.592, 3.574, 5.975], [0.308, 6.712, 11.899], [9.53, 8.482, 6.319], [0.432, 0.506, 7.648], [6.58, 5.996, 6.032], [1.726, 0.815, 5.37], [2.581, 7.661, 10.76], [4.114, 5.325, 6.966], [0.811, 6.047, 8.659], [7.326, 1.817, 5.694], [9.354, 8.154, 15.612], [5.567, 1.273, 12.48], [4.682, 0.214, 11.637], [5.818, 8.069, 10.658], [1.43, 6.865, 7.407], [6.095, 2.568, 11.613], [1.761, 5.754, 6.256], [8.219, 4.546, 11.797], [0.189, 3.686, 9.776], [8.563, 4.352, 5.424], [2.567, 6.025, 13.005], [5.712, 1.647, 7.808], [4.702, 8.279, 9.428], [5.797, 2.002, 6.237], [7.809, 8.045, 15.15], [2.737, 7.598, 8.037], [9.898, 2.016, 5.728], [8.207, 3.061, 22.817], [9.681, 10.06, 24.201], [4.37, 4.777, 20.731], [9.683, 3.06, 24.201], [1.844, 8.31, 23.098], [1.243, 6.878, 18.717], [0.477, 4.808, 24.569], [2.957, 6.56, 22.814], [9.154, 3.353, 19.704], [5.678, 6.562, 22.62], [8.536, 1.311, 24.63], [3.285, 4.81, 24.628], [8.205, 6.563, 22.818], [6.781, 10.491, 18.83], [5.352, 3.074, 20.451], [8.07, 1.492, 19.18], [0.476, 8.311, 24.572], [6.483, 6.202, 18.687], [5.677, 10.06, 22.62], [5.627, 10.213, 20.452], [9.612, 8.179, 17.233], [7.857, 4.773, 18.988], [0.43, 3.059, 22.613], [5.725, 1.31, 24.577], [2.959, 3.06, 22.813], [8.536, 8.312, 24.63], [4.431, 3.059, 24.204], [3.97, 7.043, 19.41], [7.094, 1.311, 23.105], [3.284, 1.311, 24.627], [1.651, 1.268, 20.953], [9.049, 1.559, 17.48], [7.096, 4.811, 23.104], [1.093, 4.754, 16.826], [2.744, 8.387, 18.669], [0.408, 9.983, 20.506], [0.428, 10.059, 22.614], [6.968, 4.822, 20.901], [0.428, 6.561, 22.615], [8.537, 4.813, 24.629], [5.519, 6.448, 20.47], [7.092, 8.312, 23.107], [1.846, 4.809, 23.098], [1.428, 10.075, 18.738], [10.305, 6.182, 17.339], [2.976, 1.221, 18.983], [10.171, 9.256, 14.794], [4.428, 10.06, 24.204], [1.716, 8.303, 20.931], [9.379, 6.077, 19.264], [1.171, 4.778, 20.818], [10.391, 2.989, 17.094], [1.845, 1.311, 23.098], [9.681, 6.561, 24.201], [6.698, 3.041, 18.759], [5.726, 4.81, 24.574], [10.068, 6.645, 15.345], [4.429, 6.559, 24.204], [5.68, 3.059, 22.619], [0.364, 2.863, 20.522], [5.038, 4.834, 15.618], [6.392, 8.32, 20.914], [3.283, 8.31, 24.626], [4.341, 1.341, 20.669], [0.476, 1.311, 24.569], [6.873, 1.405, 20.993], [2.881, 8.261, 16.74], [9.651, 8.446, 20.525], [0.286, 6.779, 20.528], [2.956, 10.061, 22.814], [8.205, 10.061, 22.817], [5.724, 8.31, 24.579], [4.002, 6.606, 16.019], [4.549, 5.08, 13.248], [6.783, 5.621, 14.574], [8.096, 8.691, 18.838], [6.692, 7.287, 16.83], [9.629, 1.002, 20.375], [3.281, 1.114, 17.057], [4.025, 9.845, 19.264], [1.23, 2.425, 12.156], [5.127, 2.666, 16.651], [1.234, 2.608, 18.685], [4.081, 2.953, 18.794], [0.77, 4.847, 14.152], [8.966, 4.556, 17.193], [1.552, 10.258, 16.015], [7.347, 3.278, 12.332], [2.784, 4.906, 18.801], [4.536, 5.255, 9.943], [0.316, 2.353, 15.336], [9.498, 1.004, 14.18], [8.927, 7.942, 12.671]]}, "structure_after_r2SCAN": {"cell_angstrom": [10.5, 10.5, 30.0], "elements": "O O O Si O Si Si Si Si O O O Si O O Si O O Si O Si O O Si O Si O Si O Si O O O O O Si O O Si O Si O O O O O O Si O O O O O O O Si O Si Si Si Si O Si O O O O O Si O O O O Hf O Hf Hf O O O O O O O O O Hf Hf O O O Hf O Hf O O O O Hf O Hf O O O Hf O Hf Hf O O O O Hf Hf Hf O Hf Hf O Hf O O O Hf Hf Hf O O O Hf O Hf O O O O O O O O Hf O O O Ag Ag Ag Ag Ag O O O O Sr O O Sr O Sr O Sr Sr O Ag Sr", "tags": "101001111001011111000011000010001111110101010010000100011110101101010100221221221222211121211122222122112111212212211112111122121221112121111222111111111111111111111", "positions_angstrom": [[2.196, 5.096, 10.575], [8.64, 5.703, 7.65], [2.26, 9.756, 9.201], [5.654, 4.928, 6.84], [6.681, 10.021, 8.95], [5.96, 0.937, 9.215], [10.468, 2.958, 11.184], [1.809, 6.468, 11.595], [1.321, 4.677, 9.299], [6.353, 4.644, 8.287], [8.553, 8.902, 7.532], [9.481, 1.757, 10.838], [1.719, 0.686, 8.631], [8.535, 10.287, 12.409], [7.903, 5.78, 12.64], [9.513, 0.196, 11.257], [4.596, 0.629, 10.038], [0.591, 10.39, 11.677], [2.967, 1.622, 6.062], [2.766, 3.223, 5.751], [8.082, 9.222, 9.029], [2.188, 3.916, 8.12], [7.407, 8.056, 10.013], [1.76, 0.985, 11.526], [8.873, 7.211, 5.503], [7.969, 4.474, 8.497], [9.904, 9.843, 5.491], [2.728, 4.519, 6.705], [9.772, 4.043, 12.142], [0.227, 0.651, 6.032], [0.451, 7.987, 6.873], [4.494, 1.259, 5.569], [4.876, 3.51, 11.382], [9.293, 9.88, 9.845], [8.131, 4.59, 10.1], [3.087, 8.383, 9.403], [1.715, 1.538, 9.974], [5.624, 6.666, 11.297], [8.563, 2.838, 6.109], [5.428, 9.276, 11.684], [8.208, 5.837, 6.079], [6.738, 1.974, 10.169], [2.876, 1.287, 7.656], [3.129, 0.37, 12.115], [8.455, 3.114, 7.723], [5.592, 3.574, 5.975], [0.271, 6.733, 11.605], [9.53, 8.482, 6.319], [0.432, 0.506, 7.648], [6.58, 5.996, 6.032], [1.726, 0.815, 5.37], [2.653, 7.627, 10.752], [4.114, 5.325, 6.966], [0.811, 6.047, 8.659], [7.326, 1.817, 5.694], [9.667, 7.873, 15.444], [5.597, 1.245, 12.46], [4.686, 0.202, 11.622], [5.819, 8.062, 10.629], [1.43, 6.865, 7.407], [6.111, 2.543, 11.597], [1.761, 5.754, 6.256], [8.232, 4.522, 11.776], [0.183, 3.667, 9.743], [8.563, 4.352, 5.424], [2.473, 5.977, 12.959], [5.712, 1.647, 7.808], [4.717, 8.302, 9.391], [5.797, 2.002, 6.237], [8.09, 7.88, 15.075], [2.737, 7.598, 8.037], [9.898, 2.016, 5.728], [8.542, 2.659, 22.566], [10.016, 9.658, 23.95], [4.723, 4.362, 20.488], [10.018, 2.658, 23.95], [2.179, 7.908, 22.847], [1.55, 6.476, 18.502], [0.812, 4.406, 24.318], [3.292, 6.158, 22.563], [9.56, 2.961, 19.285], [6.013, 6.16, 22.369], [8.871, 0.909, 24.379], [3.62, 4.408, 24.377], [8.54, 6.161, 22.567], [7.08, 10.115, 18.547], [5.701, 2.664, 20.209], [8.402, 1.08, 18.907], [0.811, 7.908, 24.321], [6.757, 5.777, 18.406], [6.012, 9.658, 22.37], [5.969, 9.81, 20.203], [10.066, 7.924, 17.04], [8.155, 4.376, 18.706], [0.765, 2.657, 22.362], [6.06, 0.907, 24.326], [3.294, 2.658, 22.562], [8.871, 7.91, 24.379], [4.766, 2.657, 23.953], [4.278, 6.641, 19.228], [7.429, 0.909, 22.854], [3.618, 0.909, 24.376], [1.982, 0.873, 20.708], [9.42, 1.092, 17.222], [7.43, 4.409, 22.853], [1.362, 4.42, 16.646], [3.047, 7.992, 18.506], [0.702, 9.595, 20.274], [0.763, 9.657, 22.364], [7.324, 4.409, 20.638], [0.763, 6.158, 22.364], [8.872, 4.41, 24.378], [5.851, 6.043, 20.225], [7.427, 7.909, 22.856], [2.181, 4.406, 22.847], [1.747, 9.693, 18.532], [10.584, 5.858, 17.136], [3.314, 0.813, 18.788], [10.447, 8.947, 14.546], [4.763, 9.657, 23.954], [2.028, 7.911, 20.682], [9.658, 5.703, 19.038], [1.489, 4.38, 20.573], [10.667, 2.651, 16.955], [2.18, 0.908, 22.847], [10.016, 6.158, 23.95], [7.045, 2.625, 18.497], [6.06, 4.407, 24.323], [10.282, 6.331, 15.157], [4.763, 6.156, 23.953], [6.015, 2.657, 22.369], [0.693, 2.464, 20.272], [5.085, 4.384, 15.473], [6.74, 7.915, 20.66], [3.618, 7.908, 24.375], [4.688, 0.939, 20.457], [0.811, 0.909, 24.318], [7.227, 1.0, 20.733], [3.139, 7.905, 16.571], [9.964, 8.054, 20.302], [0.594, 6.379, 20.294], [3.291, 9.658, 22.563], [8.54, 9.659, 22.566], [6.059, 7.908, 24.328], [4.201, 6.242, 15.904], [4.276, 4.719, 13.302], [6.702, 5.299, 14.368], [8.407, 8.3, 18.607], [6.965, 6.926, 16.597], [9.949, 0.637, 20.144], [3.58, 0.681, 16.856], [4.349, 9.437, 19.066], [1.236, 2.439, 12.128], [5.402, 2.187, 16.415], [1.596, 2.225, 18.456], [4.43, 2.535, 18.567], [0.968, 4.448, 14.106], [9.242, 4.21, 16.916], [1.769, 9.864, 15.921], [7.362, 3.249, 12.314], [3.129, 4.503, 18.556], [4.528, 5.249, 9.962], [0.611, 2.081, 15.18], [9.636, 0.71, 14.222], [8.96, 7.877, 12.596]]}, "run_times": ["melt and quench of 2 cells with the learned potential PET-MAD, 64 runs (165 atoms): 2,866 to 7,043 s each on 4 vCPUs (AMD EPYC, Intel Xeon).", "r²SCAN relaxation, 124 runs (165 atoms): 115 to 1,288 s each on 16 vCPUs (AMD EPYC, Intel Xeon).", "HSE06 single point, 4 runs (165 atoms): 513 to 999 s each on 16 vCPUs (AMD EPYC, Intel Xeon)."]}